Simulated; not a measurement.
{"formula": "La4Zn2N", "space_group": "C2/m", "property": "electric field gradients and quadrupole couplings", "method": {"name": "r²SCAN", "program": "dft", "known_error": "In our tests on 74 crystals, 83 quadrupole couplings of various elements lay typically 10% from the measured ones, and within 25% four times in five, though small ones can be far off."}, "notes": ["The gradients are for atoms at rest. Vzz is the tensor's principal value of largest size. A coupling is the size of eQVzz/h, for the isotope's tabulated quadrupole moment Q (Stone, IAEA, INDC(NDS)-0833, 2021). A site's number counts its element's sites in the structure's order."], "caution": "Some of these results are doubtful; see the notes after them.", "structure": {"cell": {"a": 12.963, "b": 3.877, "c": 8.723, "beta": 123.43}, "sites": [["La", "4i", 0.0809, 0, 0.338], ["La", "4i", 0.349, 0, 0.9352], ["Zn", "4i", 0.3815, 0, 0.3405], ["N", "2a", 0, 0, 0]], "relaxed_in": "r²SCAN", "starting_structure": "a calculated one from the Alexandria database"}, "values": {"sites": {"La1": {"Vzz_1e21_V_per_m2": -15.1, "asymmetry": 0.62, "isotope": "139La", "quadrupole_coupling_size_MHz": 75.1, "highest_NQR_line_MHz": 15.4}, "La2": {"Vzz_1e21_V_per_m2": 21.0, "asymmetry": 0.01, "isotope": "139La", "quadrupole_coupling_size_MHz": 105, "highest_NQR_line_MHz": 22.4}, "Zn": {"Vzz_1e21_V_per_m2": 4.49, "asymmetry": 0.86, "isotope": "67Zn", "quadrupole_coupling_size_MHz": 13.2, "highest_NQR_line_MHz": 3.59}, "N": {"Vzz_1e21_V_per_m2": -0.68, "asymmetry": 0.55, "Vzz_axis": "towards a neighbouring La", "isotope": "14N", "quadrupole_coupling_size_MHz": 0.335, "highest_NQR_line_MHz": 0.297}}}, "ground_state": {"method": "r²SCAN", "program": "dft", "energy_above_hull_meV_per_atom": 52, "magnetic_order": "none", "kind_of_order_is_decided_in_this_method": false}, "notes_on_the_results": {"notes": ["By Löwdin's projections, N's p orbital along the axis of Vzz holds 1.37 electrons, and the two across it 1.35 each on average. These counts move charge from anions to cations, so they compare only between sites with like neighbours, and to about 0.03 electron. In our tests an imbalance of under 0.2 electron followed the gradient poorly.", "At La1, La2 and Zn, a coarser mesh of k-points may change the gradient by up to a quarter, or by 0.04 × 10²¹ V/m² where it is small.", "Where the asymmetry is near 1, Vzz's sign and axis say little.", "The remaining notes are on the crystal's structure and ground state.", "The magnetic order is undecided, since the lowest states are too close to rank with confidence."]}, "run_times": {"this_property": ["r²SCAN single point with electric field gradients, 2 runs (7 atoms): 20 s (1,080 k-points) and 29 s (2,304 k-points) on 16 vCPUs (AMD EPYC).", "r²SCAN single point (7 atoms, 540 k-points): 13 s on 16 vCPUs (AMD EPYC).", "Together these used 17 vCPU-minutes."]}}